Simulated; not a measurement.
{"formula": "HgO2", "space_group": "C2/m", "property": "Bader charges", "method": {"name": "r²SCAN+rVV10, with Bader's analysis of the density", "program": "our DFT code", "known_error": "In our tests on over 100 crystals, our DFT code's and VASP's mean charges of an element differed by 0.01 e in the median, and by about 0.3 e at most, in perchlorates, where our DFT code's match a calculation with all the electrons."}, "notes": ["A Bader charge is not an oxidation state: in a salt it's usually smaller, and in an alloy it also counts how the atoms share the space.", "Our own script averages the atoms' charges, and gives any maximum of the density on a bond between two like atoms of a non-metal or metalloid to those atoms.", "The values leave out spin–orbit coupling."], "caution": "The crystal's structure or ground state is in some doubt; see the notes after the results.", "values": {"mean_charges_e": {"Hg": 1.04, "O": -0.52}, "mean_basin_volumes_Å3": {"Hg": 20.0, "O": 11.3}}, "structure": {"cell": {"a": 4.686, "b": 4.914, "c": 4.093, "beta": 115.04}, "sites": [["Hg", "2a", 0, 0, 0], ["O", "4i", 0.4796, 0, 0.313]], "relaxed_in": "r²SCAN+rVV10", "starting_structure": "a calculated one from the Materials Project"}, "ground_state": {"method": "r²SCAN+rVV10", "program": "our DFT code", "energy_above_hull_meV_per_atom": 320, "magnetic_order": "none"}, "notes_on_the_results": {"notes": ["The remaining notes are on the crystal's structure and ground state.", "Another structure of this formula, a measured one (COD 1539442) in space group Pbca, lies 18 meV per atom below the crystal.", "At its size, the gap in r²SCAN+rVV10 is typically 20 to 40% too narrow, by our tests, and can be under half the real one."]}, "run_times": {"this_property": ["Our DFT code, r²SCAN+rVV10 single point with Bader charges (3 atoms, 896 k-points): 14 s on 4 vCPUs (Intel Xeon)."]}}